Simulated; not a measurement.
{"formula": "SrV2F12", "space_group": "P-4m2", "property": "refractive index and optical absorption", "method": {"name": "r²SCAN+rVV10 by independent particles, moved to HSE06's gap, without excitons, local fields, phonons or spin–orbit coupling", "program": "dft", "known_error": "In our tests on 54 crystals with direct gaps over 1.2 eV, it missed the refractive index measured below the gap by 3% on average, while Abbe numbers were about a quarter too high, and absorption near the edge was often only half the measured."}, "notes": ["Local fields would lower the index and the absorption most for light polarised perpendicular to its layers. In our tests on four layered semiconductors, that index less the one within the layers was 0.2 to 0.6 too high, so a large birefringence may be half the real one, and a small one many times too small or of the wrong sign.", "The onsets share the error of HSE06's gap. We have no test on such crystals, and in our tests on other compounds of early transition metals HSE06 was usually wider than the measured gap, mostly an edge of absorption, by 0.4 to 1.0 eV.", "The remaining notes are on the crystal's structure and ground state.", "The gap of a halide in r²SCAN+rVV10 is typically 25 to 35% too narrow, by our tests."], "caution": "The crystal's structure or ground state is in some doubt; see the notes after the results.", "structure": {"cell": {"a": 5.224, "c": 8.033}, "sites": [["Sr", "1a", 0, 0, 0], ["V", "2g", 0, 0.5, 0.2717], ["F", "2g", 0, 0.5, 0.033], ["F", "2g", 0, 0.5, 0.4843], ["F", "8l", 0.2343, 0.2582, 0.2469]], "relaxed_in": "r²SCAN+rVV10", "starting_structure": "a calculated one, made by putting other elements into a structure from the Materials Project or the Crystallography Open Database and relaxing it with the learned potential PET-OMat"}, "values": {"refractive_index_at_long_wavelengths": 1.65, "electronic_permittivity": 2.71, "refractive_index_at_589_nm": 1.68, "refractive_index_at_589_nm_by_polarisation": {"across c": 1.69, "along c": 1.66}, "birefringence_at_long_wavelengths": 0.03, "birefringence_at_589_nm": 0.036, "abbe_number": 26, "onset_of_direct_absorption_at_1_per_μm_eV": 5.03, "onset_above_band_gap_eV": 0.2, "onset_of_direct_absorption_at_10_per_μm_eV": 5.11, "direct_absorption_at_589_nm_per_μm": 0, "efficiency_of_an_ideal_solar_cell_0.5_μm_thick_by_direct_absorption_percent": 0.0}, "ground_state": {"method": "r²SCAN+rVV10", "program": "dft", "energy_above_hull_meV_per_atom": 55, "magnetic_order": "none"}, "notes_on_the_results": {"notes": ["Every transition is moved up by 1.52 eV, which makes the least direct gap 4.89 eV, as in HSE06. The band gap in HSE06 is 4.83 eV, and without phonons nothing is absorbed between the two.", "The transition across r²SCAN+rVV10's least direct gap, at Γ, is forbidden or nearly so: its Kane energy 2|p|²/m is under 0.01 eV. The first transition at that point whose mean Kane energy is 1 eV or more lies 0.61 eV higher.", "The polarisations' onsets lie close together: their spread, from where one reaches 1 per μm to where all do, is 0.01 eV.", "Up to 12 eV, the mean ε₂, smoothed, has 6 peaks, of which the lowest in energy and the most prominent are 3.7 at 5.8 eV, 5.9 at 6.3 eV, 2.6 at 7.2 eV and 4.6 at 8.7 eV.", "The remaining notes are on the crystal's structure and ground state.", "The crystal lies 55 meV per atom above another structure of this formula, one built by analogy with a form of MgCr₂F₁₂, in space group P-1."]}, "run_times": {"this_property": ["HSE06 single point (15 atoms, 32 k-points): 10 s on 16 vCPUs (AMD EPYC).", "r²SCAN+rVV10 single point with independent-particle optics, 2 runs (15 atoms, 72 k-points): 21 s (1 k-point for the optics, 40 empty bands) and 85 s (62 empty bands) on 4 vCPUs (AMD EPYC).", "Together these used 9.7 vCPU-minutes."]}}